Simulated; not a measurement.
{"formula": "C7H9FN2O2", "space_group": "P-1", "property": "spin–orbit splittings at the band edges", "method": {"name": "r²SCAN with spin–orbit coupling", "program": "dft", "known_error": "In our tests on 11 semiconductors with no atom heavier than tellurium, r²SCAN's split-off energies were typically 5% under the measured ones (in Carrier and Wei, arXiv:cond-mat/0403409), while its gaps are usually too narrow, and its spin splittings have had only one test against measurement (Sakano et al., arXiv:1205.3005)."}, "notes": ["The bands, and so the gap, were made self-consistent with spin–orbit coupling, with no atom moved.", "The crystal has an inversion, which with time reversal keeps every level twofold, so no band's spins are split.", "Coordinates of k are in the reciprocal axes of the conventional cell.", "The remaining notes are on the crystal's structure and ground state.", "In a crystal of molecules, the gap in r²SCAN+rVV10 was typically 35 to 45% narrower than by G₀W₀ in our tests."], "values": {"r²SCAN_gap_without_the_coupling_eV": 3.43, "r²SCAN_gap_with_the_coupling_eV": 3.43, "valence_top_at": "near k = (0.49, −0.05, 0.24)", "conduction_bottom_at": "zone-boundary point k = (0, 0, 0.5)", "valence_spin_splitting_meV": 0, "valence_spin_splitting_coefficient_α_eV_Å": 0, "conduction_spin_splitting_meV": 0, "conduction_spin_splitting_coefficient_α_eV_Å": 0}, "structure": {"cell": {"a": 4.343, "b": 8.171, "c": 10.638, "alpha": 91.07, "beta": 78.63, "gamma": 83.94}, "sites": [["C", "2i", 0.0455, 0.2245, 0.1893], ["C", "2i", 0.0738, 0.0751, 0.2441], ["C", "2i", 0.1074, 0.2748, 0.955], ["C", "2i", 0.1504, 0.9674, 0.6479], ["C", "2i", 0.268, 0.2647, 0.0708], ["C", "2i", 0.3298, 0.5738, 0.3499], ["C", "2i", 0.3952, 0.6933, 0.6598], ["H", "2i", 0.0403, 0.1549, 0.9309], ["H", "2i", 0.1048, 0.6372, 0.0246], ["H", "2i", 0.1323, 0.6404, 0.4158], ["H", "2i", 0.2658, 0.3148, 0.8715], ["H", "2i", 0.3505, 0.3831, 0.0888], ["H", "2i", 0.2762, 0.5676, 0.2542], ["H", "2i", 0.4745, 0.1729, 0.0514], ["H", "2i", 0.4395, 0.1395, 0.4752], ["H", "2i", 0.4542, 0.3685, 0.6522], ["O", "2i", 0.147, 0.1028, 0.5969], ["O", "2i", 0.3621, 0.4108, 0.3989], ["N", "2i", 0.1952, 0.6565, 0.7605], ["N", "2i", 0.3834, 0.8403, 0.6034], ["F", "2i", 0.3154, 0.9587, 0.1975]], "relaxed_in": "r²SCAN+rVV10", "starting_structure": "a measured one from the Crystallography Open Database"}, "ground_state": {"method": "r²SCAN+rVV10", "program": "dft", "energy_above_hull_meV_per_atom": 249, "magnetic_order": "none"}, "notes_on_the_results": {"notes": ["Without the coupling, neither edge is a threefold level that lies clear of the other bands, so no split-off energy is given.", "The remaining notes are on the crystal's structure and ground state.", "Its volume ends 10% smaller than in the measured structure from which it began. The calculation leaves out thermal and zero-point expansion."]}, "run_times": {"this_property": ["r²SCAN single point, 2 runs (42 atoms): 4 s (30 k-points) and 17 s (108 k-points) on 16 vCPUs.", "r²SCAN single point with band energies, 2 runs (42 atoms, 30 k-points): 12 s (bands at 38 k-points) and 23 s (bands at 106 k-points) on 16 vCPUs (Intel Xeon).", "r²SCAN+SOC single point with band energies (42 atoms, 30 k-points, with a search for the band edges over many further k-points): 45 s on 16 vCPUs (Intel Xeon).", "Together these used 27 vCPU-minutes."]}}